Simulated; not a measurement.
{"series": "CHCHC* → CHC* + CH* on δ-Ni₂Si(100)", "what_changes": "the layer that covers the face", "about": "These values are gathered from the members' own records, and the series may have further members that aren't given here. A pair of members is compared in the methods that have both. The methods disagree on it if two put it in opposite orders, each by more than any stated margin, and it's otherwise too close to tell if one is within that margin. Signs are counted likewise. A percentage is null where the mean size is within the margin. Agreement between methods doesn't show that they're right.", "quantities": [{"quantity": "the top above the reactants, in eV", "methods_and_checks": ["Plane-wave PAW DFT. rev-vdW-DF2 made the structures and vibrations, from starts that learned potentials proposed, and r²SCAN+rVV10, optB88-vdW and RPBE are single points on those structures. optB88-vdW is close kin to rev-vdW-DF2, so their agreement shows little. RPBE has no dispersion, so it binds large fragments too weakly, to the slab and to each other. A star marks what is adsorbed. Energies are electronic, with no zero-point energy unless they say so. PET-MAD ran with D3 dispersion. A covered cell keeps its whole layer, and no barrier to getting through that is counted. Against 15 barriers of small molecules on Ru, Rh, Ir and NiAl, derived from measurements (three are those of functionals that match molecular beams, one of them RPBE), the mean absolute error was 0.41 eV (46% of the mean size) in rev-vdW-DF2, 0.50 (55%) in r²SCAN+rVV10, 0.35 (39%) in optB88-vdW and 0.16 (18%) in RPBE. On average rev-vdW-DF2 put the 7 from the gas 0.56 eV (77%) too low, the 5 splittings on the surface 0.29 eV (31%) too low and the 3 recombinations 0.28 eV (22%) too high. In rev-vdW-DF2, 29 differences between them of over 0.2 eV (0.87 on average) were 58% off, and 86% had the right sign. So rev-vdW-DF2 missed our pass mark (0.2 eV and 25%, with differences under 50% off and 85% right in sign). RPBE met it. Trends between faces are barely tested. No measured case had a halogen, a precursor or a large ligand, or was on Mo or a silicide. That check is of clean faces. Among spectators only two values were checked, water's binding among O on Ru and CO's barrier to burning among O on Rh (with 0.44 of a layer, against the measured 0.5), and the mean absolute error was 0.18 eV (20% of the mean size) in rev-vdW-DF2, 0.33 (37%) in r²SCAN+rVV10, 0.18 (21%) in optB88-vdW and 0.27 (30%) in RPBE. These are too few for a pass."], "members": [{"member": "none", "rev-vdW-DF2": 1.95, "r²SCAN+rVV10": 1.99, "optB88-vdW": 1.92, "RPBE": 2.0}, {"member": "Si*, 16 in the cell, or 15.3 a nm²", "note": "Its own record lists doubts.", "rev-vdW-DF2": 2.02, "r²SCAN+rVV10": 2.25, "optB88-vdW": 1.87, "RPBE": 2.07}], "agreement": {"margin": 0.05, "all methods but RPBE": {"on_each_member's_sign": {"agree": 2, "disagree": 0}, "on_each_pair's_order": {"agree": 0, "disagree": 0, "too_close_to_tell": 1}}, "all methods": {"on_each_member's_sign": {"agree": 2, "disagree": 0}, "on_each_pair's_order": {"agree": 0, "disagree": 0, "too_close_to_tell": 1}}, "r²SCAN+rVV10 against rev-vdW-DF2": {"on_each_member's_sign": {"agree": 2, "disagree": 0}, "on_each_pair's_order": {"agree": 1, "disagree": 0}, "mean_difference": 0.135, "mean_absolute_difference_as_percent_of_the_mean_size": 6.8, "mean_absolute_difference_in_changes_between_members_as_percent_of_their_mean_size": 271.4}, "optB88-vdW against rev-vdW-DF2": {"on_each_member's_sign": {"agree": 2, "disagree": 0}, "on_each_pair's_order": {"agree": 0, "disagree": 0, "too_close_to_tell": 1}, "mean_difference": -0.09, "mean_absolute_difference_as_percent_of_the_mean_size": 4.5, "mean_absolute_difference_in_changes_between_members_as_percent_of_their_mean_size": 171.4}, "RPBE against rev-vdW-DF2": {"on_each_member's_sign": {"agree": 2, "disagree": 0}, "on_each_pair's_order": {"agree": 1, "disagree": 0}, "mean_difference": 0.05, "mean_absolute_difference_as_percent_of_the_mean_size": 2.5, "mean_absolute_difference_in_changes_between_members_as_percent_of_their_mean_size": 0.0}}}]}